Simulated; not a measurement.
{"formula": "C7H8CdN4O5S", "space_group": "P2_1", "property": "relaxed structure and formation energy", "method": {"name": "r²SCAN+rVV10", "program": "dft", "known_error": "On molecular and organic crystals with hydrogen in our tests, none with a Hubbard U, it put 14 formation energies 0.1 eV per atom below their measured enthalpies, and made volumes 5% too small, on average. Its competing phases and elements may have used one too. Put on one zero, their energies agreed within 0.13 meV per atom in nine of ten, but about one magnetic run in fifty ended in another state."}, "notes": ["The hull is built from a list of measured and predicted phases of these elements, in the same method. Most of those were relaxed by a learned potential and then loosely by DFT, which in a few left the potential's cell as it was.", "The formation energy leaves out zero-point energy, which matters with so much hydrogen.", "An organic compound can lie far above the hull and still keep, since its bonds change only over high barriers.", "The groups are judged by their atoms' distances, and leave out bonds to metals.", "A label such as C1 counts that element's sites, in the structure's order.", "The formation energy is relative to hcp Cd, graphite, O₂ molecules, N₂ molecules, H₂ molecules and orthorhombic S₈.", "Our list of phases has no other structure of this formula, so none was compared.", "The gap in r²SCAN+rVV10 is typically 20 to 30% too narrow, by our tests."], "caution": "Some of these results are doubtful; see the notes after them.", "values": {"formation_energy_eV_per_atom": -0.454, "energy_above_hull_meV_per_atom": 221, "cohesive_energy_eV_per_atom": 4.7, "band_gap_eV": 3.73, "gap_is_direct": false, "least_direct_gap_eV": 3.82, "density_g_per_cm3": 2.38, "volume_Å3_per_atom": 10.01, "magnetic_order": "none", "covalent_groups_of_non_metals_per_formula_unit": {"C7H6N4": 1, "SO4": 1, "H2O": 1}, "dimensions_of_bonding": 3, "is_polar": true, "nearest_neighbours_Å": {"O–H": 0.98, "C–H": 1.08, "C–N": 1.3, "C–C": 1.39, "O–S": 1.46, "Cd–O": 2.29}, "neighbours": {"Cd": "4 O at 2.29 to 2.34 Å and 2 N at 2.31 and 2.33 Å [CdO₄N₂ octahedron, angles 82 to 105°]", "C1 and C4": "1 H at 1.08 Å and 2 N at 1.30 to 1.37 Å (N–C–N 109 to 111°)", "C2 and C6": "1 H at 1.08 Å, 1 N at 1.33 to 1.34 Å and 1 C at 1.39 Å (N–C–C 122°)", "C3": "2 C at 1.39 Å and 1 N at 1.41 Å", "C5 and C7": "1 H at 1.08 Å and 2 C at 1.39 Å (C–C–C 118 to 120°)", "O1, O2 and O5": "1 S at 1.48 to 1.50 Å and 1 Cd at 2.29 to 2.34 Å (S–O–Cd 128 to 139°)", "O3": "1 S at 1.46 Å", "O4": "2 H at 0.98 Å (104° apart) and 1 Cd at 2.30 Å", "N1": "3 C (1 at 1.36, 1 at 1.37 and 1 at 1.41 Å)", "N2": "1 C at 1.31 Å, 1 N at 1.38 Å (C–N–N 109°) and 1 Cd at 2.31 Å", "N3": "2 C at 1.33 and 1.34 Å (119° apart) and 1 Cd at 2.33 Å", "N4": "1 C at 1.30 Å and 1 N at 1.38 Å (C–N–N 107°)", "H1, H2, H3, H4, H6 and H7": "1 C at 1.08 Å", "H5": "1 O at 0.98 Å, facing 1 O at 1.76 Å (O–H···O 161°)", "H8": "1 O at 0.98 Å, facing 1 O at 1.73 Å (O–H···O 169°)", "S": "4 O (1 at 1.46, 1 at 1.48 and 2 at 1.50 Å)"}, "lowest_mixture_of_other_formulas": [{"formula": "NH4HCO3", "space_group": "Pccn", "share_of_atoms": 0.577, "formation_energy_eV_per_atom": -0.965, "structure_is_from": "the Materials Project"}, {"formula": "C", "share_of_atoms": 0.192}, {"formula": "N2", "space_group": "P4_2/mnm", "share_of_atoms": 0.077, "formation_energy_eV_per_atom": -0.047, "structure_is_from": "the Materials Project"}, {"formula": "CdS", "space_group": "P6_3mc", "share_of_atoms": 0.077, "formation_energy_eV_per_atom": -0.786, "structure_is_from": "the Materials Project"}, {"formula": "C3H3O3N3", "space_group": "C2/c", "share_of_atoms": 0.077, "formation_energy_eV_per_atom": -0.711, "structure_is_from": "the Materials Project"}], "energy_above_that_mixture_meV_per_atom": 221}, "structure": {"cell": {"a": 5.376, "b": 18.175, "c": 5.497, "beta": 104.32}, "sites": [["Cd", "2a", 0.1347, -0.0016, 0.1975], ["C", "2a", 0.0936, 0.3581, 0.5416], ["C", "2a", 0.093, 0.1696, 0.2964], ["C", "2a", 0.1325, 0.2451, 0.2965], ["C", "2a", 0.1829, 0.7719, 0.4512], ["C", "2a", 0.2776, 0.2751, 0.144], ["C", "2a", 0.3291, 0.1522, 0.0043], ["C", "2a", 0.3789, 0.2271, -0.0028], ["O", "2a", -0.0083, 0.0289, 0.5534], ["O", "2a", 0.2321, 0.503, 0.1258], ["O", "2a", 0.3404, 0.6124, 0.3874], ["O", "2a", 0.3131, 0.945, 0.9015], ["O", "2a", 0.4522, 0.4898, 0.5605], ["N", "2a", 0.0229, 0.2894, 0.4543], ["N", "2a", 0.0608, 0.8808, 0.3232], ["N", "2a", 0.1878, 0.1243, 0.1514], ["N", "2a", 0.2374, 0.8263, 0.3186], ["H", "2a", -0.0136, 0.1446, 0.4181], ["H", "2a", 0.2562, 0.3884, 0.5109], ["H", "2a", 0.3123, 0.3338, 0.1395], ["H", "2a", 0.2794, 0.7194, 0.4796], ["H", "2a", 0.2083, 0.9686, 0.7504], ["H", "2a", 0.4059, 0.1141, 0.8901], ["H", "2a", 0.4972, 0.2482, 0.8793], ["H", "2a", 0.5126, 0.4632, 0.0892], ["S", "2a", 0.2626, 0.5356, 0.3826]], "relaxed_in": "r²SCAN+rVV10", "before_relaxation": {"source": "a measured one from the Crystallography Open Database", "space_group": "P2_1", "cell": {"a": 5.438, "b": 18.426, "c": 5.583, "beta": 104.48}, "sites": [["Cd", "2a", 0.1961, 0, 0.2617], ["C", "2a", 0.0486, 0.3593, 0.5129], ["C", "2a", 0.1262, 0.1702, 0.3367], ["C", "2a", 0.1319, 0.244, 0.3108], ["C", "2a", 0.1917, 0.7702, 0.4484], ["C", "2a", 0.2549, 0.275, 0.1446], ["C", "2a", 0.3598, 0.1536, 0.0505], ["C", "2a", 0.3745, 0.2272, 0.0168], ["O", "2a", 0.0369, 0.0276, 0.6024], ["O", "2a", 0.1606, 0.5037, 0.0672], ["O", "2a", 0.2778, 0.6108, 0.323], ["O", "2a", 0.3815, 0.952, 0.9744], ["O", "2a", 0.4035, 0.4898, 0.4845], ["N", "2a", 0.0067, 0.2889, 0.4523], ["N", "2a", 0.1114, 0.8828, 0.3648], ["N", "2a", 0.2378, 0.1247, 0.2048], ["N", "2a", 0.266, 0.8249, 0.3401], ["H", "2a", 0.043, 0.1506, 0.4485], ["H", "2a", 0.1746, 0.3875, 0.4731], ["H", "2a", 0.257, 0.3249, 0.1204], ["H", "2a", 0.2632, 0.7241, 0.458], ["H", "2a", 0.2806, 0.9701, 0.8359], ["H", "2a", 0.439, 0.1227, 0.9611], ["H", "2a", 0.4646, 0.2452, 0.9083], ["H", "2a", 0.4892, 0.4246, 0.0061], ["S", "2a", 0.2052, 0.5353, 0.3203]]}}, "measured": ["Measured at an unlisted temperature: a = 5.438 Å, b = 18.426 Å, c = 5.583 Å and β = 104.48° (Ding et al., Dalton transactions, 2006; COD 7006359). The relaxed volume is 3.9% smaller. In the measured cell, the relaxed fractional coordinates put the farthest atom 0.83 Å from its measured place."], "notes_on_the_results": {"notes": ["DFT reaches this structure both by itself and after a learned potential has taken the relaxation's first steps. No distortion of lower symmetry was looked for, except any that an order of spins or orbitals brings, so the crystal may be unstable against one.", "The crystal's relaxation moved far from the starting structure.", "Through its 4 O and 2 N, Cd shares corners with 3 S. Through its 4 O, S shares corners with 3 Cd. That count leaves out C.", "No moments survive from a start with parallel spins.", "The band gap is indirect, from Γ to the zone-boundary point k = (0.5, 0, −0.5). The least direct gap lies at the zone-boundary point k = (0.5, 0, −0.5). Here k is in the reciprocal axes of the conventional cell."]}, "run_times": {"relaxation_and_ground_state": ["The learned potential PET-MAD, first guess at the structure, which DFT may not use (52 atoms): 58 s on 4 vCPUs (AMD EPYC).", "r²SCAN+rVV10 single point, 3 runs (52 atoms): from 24 s (20 k-points, spin-polarised) to 33 s (70 k-points) on 16 vCPUs (AMD EPYC), summing to 85 s.", "r²SCAN+rVV10 relaxation, 2 runs (52 atoms): 44 s (16 k-points, 12 steps) and 63 s (20 k-points, 14 steps) on 16 vCPUs (AMD EPYC).", "r²SCAN+rVV10 single point with band energies, 3 runs (52 atoms, 20 k-points): from 23 s (bands at 21 k-points) to 33 s (bands at 61 k-points) on 16 vCPUs (AMD EPYC), summing to 80 s.", "Together these used 76 vCPU-minutes."]}}